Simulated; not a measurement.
{"formula": "Te2O5", "space_group": "P2_1", "property": "quasiparticle band gap", "method": {"name": "G₀W₀ from r²SCAN, without phonons or spin–orbit coupling, but for the values that name the coupling", "program": "dft", "known_error": "In our tests on 25 oxides such as SnO₂, CaO and LaAlO₃, G₀W₀ from r²SCAN missed 12 measured band gaps by 0.4 eV on average, either way, and lay 0.3 above 13 edges of absorption."}, "notes": ["For the gap with spin–orbit coupling, each band edge is moved as the coupling moves it in r²SCAN.", "Excitons absorb light below this gap: by some tens of meV in a covalent semiconductor, by up to several tenths of an eV in an oxide, and by 1 to 4 eV where molecular ions or separate groups, such as NO₂⁻ or VO₄³⁻, hold them.", "The DFT code gives the quasiparticle levels, and our own scripts extrapolate them in plane waves and k-points and interpolate them onto a denser mesh of k-points.", "Coordinates of k are in the reciprocal axes of the conventional cell."], "values": {"band_gap_eV": 3.81, "gap_type": "indirect", "valence_top_at": "zone-boundary point k = (0.5, 0, 0)", "conduction_bottom_at": "zone-boundary point k = (0, 0, 0.5)", "least_direct_gap_eV": 4.03, "least_direct_gap_at": "Γ", "numerical_error_eV": 0.06, "quasiparticle_weight_at_valence_top": 0.77, "quasiparticle_weight_at_conduction_bottom": 0.8, "gap_between_the_same_states_in_r²SCAN_eV": 2.42, "gap_between_the_same_states_with_bare_exchange_eV": 9.7, "band_gap_with_spin_orbit_eV": 3.81, "least_direct_gap_with_spin_orbit_eV": 4.03}, "structure": {"cell": {"a": 5.411, "b": 4.73, "c": 8.029, "beta": 103.83}, "sites": [["Te", "2a", 0.1378, 0, 0.3785], ["Te", "2a", 0.2562, 0.3866, 0.0106], ["O", "2a", 0.0336, 0.6477, 0.0966], ["O", "2a", 0.1223, 0.3467, 0.4885], ["O", "2a", 0.1676, 0.5798, 0.7932], ["O", "2a", 0.333, 0.2078, 0.2238], ["O", "2a", 0.4692, 0.1464, 0.9085]], "relaxed_in": "r²SCAN", "starting_structure": "a measured one from the Crystallography Open Database"}, "ground_state": {"method": "r²SCAN", "program": "dft", "energy_above_hull_meV_per_atom": 0, "band_gap_eV": 2.41, "band_gap_with_spin_orbit_eV": 2.41, "magnetic_order": "none"}, "notes_on_the_results": {"notes": ["On 32 k-points, with the screening and the empty bands cut off at 100 eV, G₀W₀'s gap is an unconverged 3.79 eV. Extrapolating the mesh, from 16 and 32 points, changes that by −0.01 eV. Extrapolating the basis, by runs with harder PAW files and cutoffs of up to 260 eV on a coarser mesh, and by a remainder that is fitted to higher cutoffs in small cells, changes it by +0.03 eV. The numerical error is about ±0.06 eV, mostly from the basis.", "Spin–orbit coupling changes r²SCAN's gap by under 0.02 eV."]}, "run_times": {"this_property": ["G₀W₀@r²SCAN quasiparticle energies with their ground state, 4 runs (14 atoms): from 15 s (4 k-points, 515 bands, 100 eV screening cutoff) to 67 s (4 k-points, 1,022 bands, 165 eV screening cutoff) on 4 vCPUs (AMD EPYC), summing to 3.0 min.", "G₀W₀@r²SCAN quasiparticle energies with their ground state, 2 runs (14 atoms): 28 s (32 k-points, 515 bands, 100 eV screening cutoff) and 1.7 min (4 k-points, 1,961 bands, 260 eV screening cutoff) on 16 vCPUs.", "r²SCAN single point with band energies, 2 runs (14 atoms, 48 k-points): 12 s (bands at 2 k-points) and 14 s (bands at 10 k-points) on 4 vCPUs (AMD EPYC).", "r²SCAN+SOC single point with band energies (14 atoms, 48 k-points, with a search for the band edges over many further k-points): 44 s on 16 vCPUs (Intel Xeon).", "Together these used 60 vCPU-minutes."]}}